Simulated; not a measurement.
{"formula": "WSe2", "space_group": "R3m", "property": "point defect", "of": {"defect": "interstitial H"}, "method": {"name": "HSE06 supercell at one k-point, with the atoms held where r²SCAN+rVV10 left them after a search in PBEsol, and corrected for its size", "program": "VASP 6.6.1, with our DFT code for the band gap and the permittivities, our DFT code for the step to the valence-band top, and pydefect 0.10.1 for the correction", "known_error": "This sort of defect wasn't checked systematically, but donors' levels deeper than 0.1 eV were 0.3 eV from measured ones on average, and anion vacancies' 0.5 eV. Any check of this hybrid's levels against measurement, here or in the notes, used r²SCAN's step from the supercell's highest filled level to the valence-band top. None was repeated with the hybrid's own step, which is used here. That step is calculated in our DFT code, and is taken to be the same in VASP."}, "notes": ["Charges from +1 to −1 were calculated, in a supercell of 48 atoms whose images lie 10.1 Å apart. There, at one mean-value k-point, away from Γ, VASP relaxed 14 defect structures with PBEsol, and then, with r²SCAN+rVV10, the best at each charge that the defect held. A relaxation stops, often at its first step in the second functional, once it is predicted to gain under 4 meV more in the first or 8 meV in the second, and that gain is counted. One that runs out of steps may have up to 50 meV left. The size correction (after Kumagai and Oba) uses a static permittivity of 6.3 to 14.6 by axis.", "Only its likeliest places were calculated, so a lower one may have been missed. Only the nearest neighbours are listed, so longer bonds may be left out.", "The remaining notes are on the crystal's structure and ground state.", "The gap in r²SCAN+rVV10 is typically 20 to 30% too narrow, by our tests.", "With spin–orbit coupling a gap in r²SCAN+rVV10 is usually too narrow, so it needn't be nearer the real one than the gap without."], "structure": {"cell": {"a": 3.302, "c": 19.741}, "sites": [["W", "3a", 0, 0, 0], ["Se", "3a", 0, 0, 0.2491], ["Se", "3a", 0, 0, 0.4177]], "relaxed_in": "r²SCAN+rVV10", "starting_structure": "a calculated one from the Alexandria database"}, "values": {"host_band_gap_eV": 1.54, "stable_charges": [1, 0], "transition_levels": [{"charges": "+1/0", "above_valence_band_eV": 1.27, "below_conduction_band_eV": 0.27}]}, "ground_state": {"method": "r²SCAN+rVV10", "program": "our DFT code", "energy_above_hull_meV_per_atom": 0, "magnetic_order": "none"}, "notes_on_the_results": {"notes": ["VASP then ran HSE06 on three of the defect's structures and on the perfect cell, with the atoms held. Those are the states that were stable in r²SCAN or might become so, and the hybrid hasn't tested any other charge. The valence-band top is the perfect cell's highest level, moved by HSE06's own step from its k-point to the true top, and the gap of 1.5 eV is HSE06's by our DFT code. These values leave out spin–orbit coupling, which narrows the ground state's gap by 0.15 eV. The step from the perfect cell's highest filled level to the valence-band top is 0.49 eV, by two HSE06 runs in our DFT code on r²SCAN+rVV10's structures: the perfect supercell at its one k-point, and the crystal's own cell on a k-mesh. Having only one k-point shifts that level, usually downwards through the exact exchange, and counting the step from it cancels that error.", "As the Fermi level rises through the gap, the defect's charge goes from +1 to 0. (+1/0) lies 1.27 eV above the valence-band top and 0.27 eV below the conduction-band bottom. No negative state was found to be stable in the gap (though the crossing (0/−1) lies only 0.18 eV inside the conduction band).", "Counting from the valence-band top, the study from r²SCAN+rVV10's energies, in the same gap, has (+1/0) at 1.12 eV.", "At a charge of +1, it has 3 W at 1.92 Å. At a charge of 0, with one unpaired electron and 59% of the atoms' spin on two W, it has 3 W at 1.95 Å."]}, "run_times": {"this_property": ["Our DFT code, r²SCAN single point, 2 runs (3 atoms): 5 s (196 k-points) and 8 s (722 k-points) on 4 vCPUs (AMD EPYC).", "Our DFT code, r²SCAN single point with band energies, 4 runs (3 atoms): from 5 s (196 k-points, bands at 26 k-points) to 8 s (196 k-points, bands at 112 k-points) on 4 vCPUs (AMD EPYC), summing to 24 s.", "Our DFT code, HSE06 single point with band energies (3 atoms, 256 k-points, bands at 4 k-points): 21 s on 16 vCPUs (AMD EPYC).", "Our DFT code, r²SCAN DFPT Γ-point phonons, permittivity and Born charges with their ground state (3 atoms, 256 k-points, further k-points of its own for the field's response): 15 s on 4 vCPUs (AMD EPYC).", "pydefect, finite-size charge corrections, 16 runs: 2 to 4 s each on 4 vCPUs, summing to 40 s.", "Our DFT code, HSE06 single point of the perfect supercell for the step to the valence-band top (48 atoms, 1 k-point): 32 s on 16 vCPUs (Intel Xeon).", "Our DFT code, HSE06 single point with band edges for the step to the valence-band top (3 atoms, 324 k-points): 14 s on 16 vCPUs (Intel Xeon).", "Its runs, timed or not, include those on the perfect crystal, and the semilocal search for the defect's structures."]}}